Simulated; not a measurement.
{"formula": "K4(H2P2O7)2·H2O", "space_group": "C2/c", "property": "point defect", "of": {"defect": "interstitial K"}, "method": {"name": "HSE06 supercell at one k-point, with the atoms held where r²SCAN left them after a search in PBEsol, and corrected for its size", "program": "VASP 6.6.1, with our DFT code for the band gap and the permittivities, and pydefect 0.10.1 for the correction"}, "notes": ["Charges from +1 to −1 were calculated, in a supercell of 116 atoms whose images lie 9.7 Å apart. There, at one mean-value k-point, away from Γ, VASP relaxed seven defect structures with PBEsol, and then, with r²SCAN, the best at each charge that the defect held. A relaxation stops, often at its first step in the second functional, once it is predicted to gain under 4 meV more in the first or 8 meV in the second, and that gain is counted. One that runs out of steps may have up to 50 meV left. The size correction (after Kumagai and Oba) uses a static permittivity of 5.0 to 5.6 by axis.", "Only its likeliest places were calculated, so a lower one may have been missed. Only the nearest neighbours are listed, so longer bonds may be left out.", "The remaining notes are on the crystal's structure and ground state.", "The gap in r²SCAN is typically 20 to 30% too narrow, by our tests."], "caution": "Some of these results are doubtful; see the notes after them.", "values": {"host_band_gap_eV": 7.12, "stable_charges": [1, 0], "further_charges_may_be_stable": true, "transition_levels": [{"charges": "+1/0", "above_valence_band_eV": null, "below_conduction_band_eV": null}]}, "structure": {"cell": {"a": 18.031, "b": 6.925, "c": 14.262, "beta": 121.07}, "sites": [["K", "8f", 0.0164, 0.2233, 0.3961], ["K", "8f", 0.2232, 0.4079, 0.3711], ["H", "8f", 0.0494, 0.4122, 0.7868], ["H", "8f", 0.0911, 0.2983, 0.65], ["H", "8f", 0.1461, 0.2398, 0.9665], ["P", "8f", 0.1409, 0.0937, 0.7846], ["P", "8f", 0.1697, 0.4456, 0.0939], ["O", "4e", 0, 0.5009, 0.25], ["O", "8f", 0.0828, 0.1565, 0.6608], ["O", "8f", 0.1112, 0.4856, 0.1377], ["O", "8f", 0.1142, 0.1009, 0.3003], ["O", "8f", 0.148, 0.2394, 0.0389], ["O", "8f", 0.1444, 0.2548, 0.8581], ["O", "8f", 0.1751, 0.4044, 0.5224], ["O", "8f", 0.2354, 0.0826, 0.7962]], "relaxed_in": "r²SCAN", "starting_structure": "a calculated one from the Materials Project"}, "ground_state": {"method": "r²SCAN", "program": "our DFT code", "energy_above_hull_meV_per_atom": 14, "magnetic_order": "none"}, "notes_on_the_results": {"notes": ["VASP then ran HSE06 on two of the defect's structures and on the perfect cell, with the atoms held. Those are the states that were stable in r²SCAN or might become so, and the hybrid hasn't tested any other charge. The valence-band top is the perfect cell's highest level, moved by r²SCAN's step from its k-point to the true top, and the gap of 7.1 eV is HSE06's by our DFT code.", "As the Fermi level rises through the gap, the defect's charge goes from +1 to 0. (+1/0) isn't settled: at a charge of 0, the study in r²SCAN, with self-interaction taken out, traps its electron, and the hybrid binds it less than that study does, and by under 0.6 eV if at all, on a structure from that study. It isn't known whether the defect can turn negative.", "Counting from the valence-band top, the study from r²SCAN's energies, in the same gap, has (+1/0) at 5.44 eV. That study's energy at a charge of 0 isn't plain r²SCAN's, whose self-interaction tends to spread a carrier. The trapped electron's energy is taken from its orbital, as calculated in the same structure without that carrier. Not all of that study's levels are settled.", "At a charge of +1, it has 6 O at 2.52 to 3.01 Å, 4 H at 2.75 to 2.94 Å and 1 K at 3.04 Å, and one H atom has moved 1.9 Å away from it.", "With self-interaction taken out, the study in r²SCAN traps an electron 1.68 eV from the conduction-band bottom, at a charge of 0. Methods can differ by half an eV or more on such a carrier, even on one structure.", "These further numbers aren't settled. A state at a charge of 0 isn't counted, since a carrier is bound less than in r²SCAN with its self-interaction taken out. If it is counted, then by HSE06's own states, at +1 and 0, (+1/0) lies 0.13 eV below the conduction-band bottom.", "No starting structure put a second electron into the first one's distortion, so a state with two may lie lower than any here, which would deepen its level or add one.", "HSE06 often makes so wide a gap too narrow, by a few tenths of an eV or, in the widest, by over 2 eV, so levels may lie further from one edge or both than is given, and one just inside the true gap may be missed."], "on_the_method": {"known_error": "This sort of defect wasn't checked systematically, but donors' levels deeper than 0.1 eV were 0.3 eV from measured ones on average, and anion vacancies' 0.5 eV."}}, "run_times": {"this_property": ["Our DFT code, r²SCAN single point (58 atoms, 24 k-points): 20 s on 16 vCPUs (Intel Xeon).", "Our DFT code, HSE06 single point with band energies (58 atoms, 12 k-points, bands at 1 k-point): 8.8 min on 32 vCPUs (Intel Xeon).", "Our DFT code, r²SCAN single point with band energies (58 atoms, 30 k-points, bands at 4 k-points): 28 s on 16 vCPUs (Intel Xeon).", "Our DFT code, r²SCAN DFPT Γ-point phonons, permittivity and Born charges with their ground state (58 atoms, 24 k-points, further k-points of its own for the field's response): 7.4 min on 16 vCPUs (Intel Xeon).", "pydefect, finite-size charge corrections, 12 runs: 2 to 5 s each on 4 vCPUs, summing to 29 s.", "Its runs, timed or not, include those on the perfect crystal, and the semilocal search for the defect's structures."]}}